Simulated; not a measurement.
{"material": "amorphous Ti₀.₉B₀.₁O₁.₄₂N₀.₃₅ on GaN", "family": "amorphous insulators on GaN and silicon carbide", "design": {"channel": "GaN", "host": "Ti", "guest": "B", "share": 0.1, "nitrogen": 0.2}, "what": "one periodic stack of amorphous Ti₀.₉B₀.₁O₁.₄₂N₀.₃₅ and GaN(0001), with two interfaces", "formula": "Ga120Ti37B4H18N136O65", "method": "Quenched from the melt with the learned potential PET-MAD, and partly relaxed in r²SCAN with the channel's inner planes held. The barriers use this stack's line-up, HSE06 edges for the channel, and dielectric-dependent PBE0 edges for the vibrating glass. The channel is two mirrored halves, whose backs are capped with hydrogen and face each other across a gap.", "check_against_measurements": {"summary": "Barriers for holes were compared with 18 photoemission values from three groups, mostly of simple oxides on GaN. A change of insulator within one group's values was 0.63 eV off, against 1.03 eV for predicting no change, but among the metal oxides alone it was hardly better than predicting no change. Barriers for electrons failed the same check (1.6 eV off, no better than no change), and oxynitrides, the interface's own dipole and the other properties are unchecked.", "properties": {"barrier for holes": {"bar": "missed, with an error in a change of 0.63 eV, where 0.5 was allowed and predicting no change gives 1.03", "least_change_taken_as_resolved": "0.65 eV"}}, "failed": {"barrier for electrons": "an error in a change of 1.63 eV, against a bar of 0.50 and 1.60 for predicting no change"}}, "known_limit": "Against 12 measured cases on GaN and SiC, ten of this method's conduction edges were within about 0.8 eV, as often high as low. MgO's was about 3 eV too low, and that of an oxide of Al and Ti 1.5 eV too high. So a change in the barrier for electrons between insulators was no better than predicting none.", "caveats": ["By our own rule, a cell is partly crystallised if its cations' strongest Bragg peak is over half a perfect crystal's. Glassy ones have 0.15 to 0.4 of it, and some lie between.", "The hybrid's gaps of these glasses can miss those of real films by about 2 eV either way. Silica's is 9.9 eV against a measured 8.9 (Afanas'ev and Stesmans, 2000), and MgO's barriers on GaN are 2.3 eV for holes and 0.1 for electrons, against a measured 1.2 and 2.8 (Supardan and colleagues, 2019)."], "against_photoemission": "This very pair wasn't compared. In the check's TiO₂ on GaN, the insulator's conduction edge over the channel's valence edge is 0.53 eV above one group's measured value, and the barrier for holes is 0.34 eV above one group's measured value. Nitrogen moves the valence edge, and this design may miss by another amount.", "quench_ps": 13.8, "partly_crystallised": false, "strongest_bragg_peak_of_the_cations": 0.303, "barriers_ev": {"electrons": 0.379, "holes": -0.019}, "r2scan_gap_at_one_k_point_ev": 1.295, "largest_force_left_ev_angstrom": 0.219, "structure_from_learned_potential": {"lattice_angstrom": [[9.567, 5.524, 0.0], [-9.567, 5.524, 0.0], [0.0, 0.0, 45.745]], "sites_fractional": [["Ga", 0.9907, 0.4991, 0.6104], ["Ga", 0.1567, 0.8351, 0.6137], ["Ga", 0.993, 0.0006, 0.6135], ["Ga", 0.1609, 0.3337, 0.6119], ["Ga", 0.3301, 0.663, 0.6124], ["Ga", 0.325, 0.1658, 0.6133], ["Ga", 0.4928, 0.4965, 0.6128], ["Ga", 0.6604, 0.8313, 0.6116], ["Ga", 0.4938, 0.9971, 0.6128], ["Ga", 0.6601, 0.3386, 0.6134], ["Ga", 0.8278, 0.6668, 0.6117], ["Ga", 0.826, 0.1638, 0.611], ["N", 0.1626, 0.6686, 0.6009], ["N", 0.327, 0.9992, 0.5999], ["N", 0.1594, 0.1658, 0.599], ["N", 0.3281, 0.4971, 0.5983], ["N", 0.4929, 0.8318, 0.5982], ["N", 0.4903, 0.329, 0.5987], ["N", 0.6594, 0.6636, 0.599], ["N", 0.8284, 0.9987, 0.598], ["N", 0.6591, 0.1682, 0.6003], ["N", 0.8274, 0.5009, 0.5972], ["N", 0.9948, 0.8361, 0.5985], ["N", 0.994, 0.3329, 0.5982], ["Ga", 0.1667, 0.6676, 0.5569], ["Ga", 0.3325, 0.0001, 0.5569], ["Ga", 0.1658, 0.1662, 0.5565], ["Ga", 0.3332, 0.4996, 0.5561], ["Ga", 0.4993, 0.8334, 0.5561], ["Ga", 0.4987, 0.3326, 0.5565], ["Ga", 0.6658, 0.6661, 0.5564], ["Ga", 0.8334, 0.9997, 0.556], ["Ga", 0.6654, 0.1672, 0.5568], ["Ga", 0.8322, 0.5, 0.5556], ["Ga", 0.9996, 0.8341, 0.5563], ["Ga", 0.9996, 0.3331, 0.5558], ["N", 0.0, 0.5, 0.5426], ["N", 0.1667, 0.8333, 0.5426], ["N", 0.0, 0.0, 0.5426], ["N", 0.1667, 0.3333, 0.5426], ["N", 0.3333, 0.6667, 0.5426], ["N", 0.3333, 0.1667, 0.5426], ["N", 0.5, 0.5, 0.5426], ["N", 0.6667, 0.8333, 0.5426], ["N", 0.5, 0.0, 0.5426], ["N", 0.6667, 0.3333, 0.5426], ["N", 0.8333, 0.6667, 0.5426], ["N", 0.8333, 0.1667, 0.5426], ["Ga", 0.0, 0.5, 0.4998], ["Ga", 0.1667, 0.8333, 0.4998], ["Ga", 0.0, 0.0, 0.4998], ["Ga", 0.1667, 0.3333, 0.4998], ["Ga", 0.3333, 0.6667, 0.4998], ["Ga", 0.3333, 0.1667, 0.4998], ["Ga", 0.5, 0.5, 0.4998], ["Ga", 0.6667, 0.8333, 0.4998], ["Ga", 0.5, 0.0, 0.4998], ["Ga", 0.6667, 0.3333, 0.4998], ["Ga", 0.8333, 0.6667, 0.4998], ["Ga", 0.8333, 0.1667, 0.4998], ["N", 0.1667, 0.6667, 0.4858], ["N", 0.3333, 1.0, 0.4858], ["N", 0.1667, 0.1667, 0.4858], ["N", 0.3333, 0.5, 0.4858], ["N", 0.5, 0.8333, 0.4858], ["N", 0.5, 0.3333, 0.4858], ["N", 0.6667, 0.6667, 0.4858], ["N", 0.8333, 1.0, 0.4858], ["N", 0.6667, 0.1667, 0.4858], ["N", 0.8333, 0.5, 0.4858], ["N", 0.0, 0.8333, 0.4858], ["N", 1.0, 0.3333, 0.4858], ["Ga", 0.1667, 0.6667, 0.443], ["Ga", 0.3333, 1.0, 0.443], ["Ga", 0.1667, 0.1667, 0.443], ["Ga", 0.3333, 0.5, 0.443], ["Ga", 0.5, 0.8333, 0.443], ["Ga", 0.5, 0.3333, 0.443], ["Ga", 0.6667, 0.6667, 0.443], ["Ga", 0.8333, 1.0, 0.443], ["Ga", 0.6667, 0.1667, 0.443], ["Ga", 0.8333, 0.5, 0.443], ["Ga", 0.0, 0.8333, 0.443], ["Ga", 1.0, 0.3333, 0.443], ["N", 0.0, 0.5, 0.429], ["N", 0.1667, 0.8333, 0.429], ["N", 0.0, 0.0, 0.429], ["N", 0.1667, 0.3333, 0.429], ["N", 0.3333, 0.6667, 0.429], ["N", 0.3333, 0.1667, 0.429], ["N", 0.5, 0.5, 0.429], ["N", 0.6667, 0.8333, 0.429], ["N", 0.5, 0.0, 0.429], ["N", 0.6667, 0.3333, 0.429], ["N", 0.8333, 0.6667, 0.429], ["N", 0.8333, 0.1667, 0.429], ["Ga", 0.0, 0.5, 0.3863], ["Ga", 0.1667, 0.8333, 0.3863], ["Ga", 0.0, 0.0, 0.3863], ["Ga", 0.1667, 0.3333, 0.3863], ["Ga", 0.3333, 0.6667, 0.3863], ["Ga", 0.3333, 0.1667, 0.3863], ["Ga", 0.5, 0.5, 0.3863], ["Ga", 0.6667, 0.8333, 0.3863], ["Ga", 0.5, 0.0, 0.3863], ["Ga", 0.6667, 0.3333, 0.3863], ["Ga", 0.8333, 0.6667, 0.3863], ["Ga", 0.8333, 0.1667, 0.3863], ["N", 0.1667, 0.6667, 0.3723], ["N", 0.3333, 1.0, 0.3723], ["N", 0.1667, 0.1667, 0.3723], ["N", 0.3333, 0.5, 0.3723], ["N", 0.5, 0.8333, 0.3723], ["N", 0.5, 0.3333, 0.3723], ["N", 0.6667, 0.6667, 0.3723], ["N", 0.8333, 1.0, 0.3723], ["N", 0.6667, 0.1667, 0.3723], ["N", 0.8333, 0.5, 0.3723], ["N", 0.0, 0.8333, 0.3723], ["N", 1.0, 0.3333, 0.3723], ["H", 0.3333, 1.0, 0.35], ["H", 0.1667, 0.1667, 0.35], ["H", 0.3333, 0.5, 0.35], ["H", 0.5, 0.8333, 0.35], ["H", 0.6667, 0.6667, 0.35], ["H", 0.6667, 0.1667, 0.35], ["H", 0.8333, 0.5, 0.35], ["H", 0.0, 0.8333, 0.35], ["H", 1.0, 0.3333, 0.35], ["Ga", 0.9982, 0.4959, 0.0], ["Ga", 0.1698, 0.8332, 0.9995], ["Ga", 0.0022, 0.9949, 0.9989], ["Ga", 0.1656, 0.3299, 0.0015], ["Ga", 0.3324, 0.6671, 0.0027], ["Ga", 0.3323, 0.1644, 0.9999], ["Ga", 0.5029, 0.4998, 0.0068], ["Ga", 0.6578, 0.8282, 0.9977], ["Ga", 0.5024, 0.001, 0.0021], ["Ga", 0.6725, 0.3338, 0.9987], ["Ga", 0.8391, 0.6669, 0.9984], ["Ga", 0.837, 0.1664, 0.0006], ["N", 0.1648, 0.6647, 0.0144], ["N", 0.3341, 0.9995, 0.0146], ["N", 0.1668, 0.1639, 0.0141], ["N", 0.3349, 0.4991, 0.0144], ["N", 0.4994, 0.8334, 0.0153], ["N", 0.5022, 0.3317, 0.0133], ["N", 0.67, 0.6682, 0.013], ["N", 0.8308, 0.9931, 0.0118], ["N", 0.6696, 0.167, 0.0147], ["N", 0.8337, 0.4998, 0.0145], ["N", 0.0028, 0.8305, 0.0146], ["N", 0.0009, 0.3318, 0.0153], ["Ga", 0.1654, 0.6667, 0.0569], ["Ga", 0.3329, 0.9992, 0.0569], ["Ga", 0.1663, 0.1654, 0.0566], ["Ga", 0.3322, 0.4997, 0.0578], ["Ga", 0.5008, 0.834, 0.0574], ["Ga", 0.5007, 0.3312, 0.0571], ["Ga", 0.6698, 0.6693, 0.0568], ["Ga", 0.8333, 0.999, 0.0557], ["Ga", 0.6676, 0.1672, 0.0569], ["Ga", 0.8336, 0.5003, 0.0565], ["Ga", 0.0007, 0.8329, 0.0565], ["Ga", 0.9995, 0.3334, 0.0572], ["N", 0.0, 0.5, 0.0708], ["N", 0.1667, 0.8333, 0.0708], ["N", 0.0, 0.0, 0.0708], ["N", 0.1667, 0.3333, 0.0708], ["N", 0.3333, 0.6667, 0.0708], ["N", 0.3333, 0.1667, 0.0708], ["N", 0.5, 0.5, 0.0708], ["N", 0.6667, 0.8333, 0.0708], ["N", 0.5, 0.0, 0.0708], ["N", 0.6667, 0.3333, 0.0708], ["N", 0.8333, 0.6667, 0.0708], ["N", 0.8333, 0.1667, 0.0708], ["Ga", 0.0, 0.5, 0.1135], ["Ga", 0.1667, 0.8333, 0.1135], ["Ga", 0.0, 0.0, 0.1135], ["Ga", 0.1667, 0.3333, 0.1135], ["Ga", 0.3333, 0.6667, 0.1135], ["Ga", 0.3333, 0.1667, 0.1135], ["Ga", 0.5, 0.5, 0.1135], ["Ga", 0.6667, 0.8333, 0.1135], ["Ga", 0.5, 0.0, 0.1135], ["Ga", 0.6667, 0.3333, 0.1135], ["Ga", 0.8333, 0.6667, 0.1135], ["Ga", 0.8333, 0.1667, 0.1135], ["N", 0.1667, 0.6667, 0.1275], ["N", 0.3333, 1.0, 0.1275], ["N", 0.1667, 0.1667, 0.1275], ["N", 0.3333, 0.5, 0.1275], ["N", 0.5, 0.8333, 0.1275], ["N", 0.5, 0.3333, 0.1275], ["N", 0.6667, 0.6667, 0.1275], ["N", 0.8333, 1.0, 0.1275], ["N", 0.6667, 0.1667, 0.1275], ["N", 0.8333, 0.5, 0.1275], ["N", 0.0, 0.8333, 0.1275], ["N", 1.0, 0.3333, 0.1275], ["Ga", 0.1667, 0.6667, 0.1703], ["Ga", 0.3333, 1.0, 0.1703], ["Ga", 0.1667, 0.1667, 0.1703], ["Ga", 0.3333, 0.5, 0.1703], ["Ga", 0.5, 0.8333, 0.1703], ["Ga", 0.5, 0.3333, 0.1703], ["Ga", 0.6667, 0.6667, 0.1703], ["Ga", 0.8333, 1.0, 0.1703], ["Ga", 0.6667, 0.1667, 0.1703], ["Ga", 0.8333, 0.5, 0.1703], ["Ga", 0.0, 0.8333, 0.1703], ["Ga", 1.0, 0.3333, 0.1703], ["N", 0.0, 0.5, 0.1843], ["N", 0.1667, 0.8333, 0.1843], ["N", 0.0, 0.0, 0.1843], ["N", 0.1667, 0.3333, 0.1843], ["N", 0.3333, 0.6667, 0.1843], ["N", 0.3333, 0.1667, 0.1843], ["N", 0.5, 0.5, 0.1843], ["N", 0.6667, 0.8333, 0.1843], ["N", 0.5, 0.0, 0.1843], ["N", 0.6667, 0.3333, 0.1843], ["N", 0.8333, 0.6667, 0.1843], ["N", 0.8333, 0.1667, 0.1843], ["Ga", 0.0, 0.5, 0.2271], ["Ga", 0.1667, 0.8333, 0.2271], ["Ga", 0.0, 0.0, 0.2271], ["Ga", 0.1667, 0.3333, 0.2271], ["Ga", 0.3333, 0.6667, 0.2271], ["Ga", 0.3333, 0.1667, 0.2271], ["Ga", 0.5, 0.5, 0.2271], ["Ga", 0.6667, 0.8333, 0.2271], ["Ga", 0.5, 0.0, 0.2271], ["Ga", 0.6667, 0.3333, 0.2271], ["Ga", 0.8333, 0.6667, 0.2271], ["Ga", 0.8333, 0.1667, 0.2271], ["N", 0.1667, 0.6667, 0.2411], ["N", 0.3333, 1.0, 0.2411], ["N", 0.1667, 0.1667, 0.2411], ["N", 0.3333, 0.5, 0.2411], ["N", 0.5, 0.8333, 0.2411], ["N", 0.5, 0.3333, 0.2411], ["N", 0.6667, 0.6667, 0.2411], ["N", 0.8333, 1.0, 0.2411], ["N", 0.6667, 0.1667, 0.2411], ["N", 0.8333, 0.5, 0.2411], ["N", 0.0, 0.8333, 0.2411], ["N", 1.0, 0.3333, 0.2411], ["H", 0.3333, 1.0, 0.2634], ["H", 0.1667, 0.1667, 0.2634], ["H", 0.3333, 0.5, 0.2634], ["H", 0.5, 0.8333, 0.2634], ["H", 0.6667, 0.6667, 0.2634], ["H", 0.6667, 0.1667, 0.2634], ["H", 0.8333, 0.5, 0.2634], ["H", 0.0, 0.8333, 0.2634], ["H", 1.0, 0.3333, 0.2634], ["N", 0.124, 0.4767, 0.6988], ["Ti", 0.8727, 0.4581, 0.7764], ["Ti", 0.2585, 0.1126, 0.8196], ["Ti", 0.4829, 0.8033, 0.6753], ["O", 0.2006, 0.062, 0.8568], ["O", 0.2928, 0.1528, 0.654], ["O", 0.4683, 0.5673, 0.8174], ["O", 0.4292, 0.2959, 0.8105], ["Ti", 0.6578, 0.2991, 0.8902], ["Ti", 0.829, 0.2556, 0.8249], ["O", 0.5275, 0.7215, 0.8591], ["O", 0.7659, 0.9756, 0.7483], ["O", 0.1493, 0.4893, 0.9154], ["O", 0.6818, 0.6734, 0.7398], ["O", 0.5568, 0.0786, 0.7488], ["Ti", 0.6861, 0.1777, 0.9425], ["N", 0.8579, 0.6693, 0.9574], ["O", 0.8563, 0.8948, 0.7015], ["Ti", 0.1529, 0.6261, 0.9364], ["O", 0.3506, 0.8704, 0.7844], ["Ti", 0.3846, 0.0677, 0.878], ["N", 0.5167, 0.1296, 0.9108], ["Ti", 0.881, 0.1403, 0.8837], ["O", 0.189, 0.2436, 0.8074], ["O", 0.3339, 0.6785, 0.9623], ["O", 0.9879, 0.0085, 0.655], ["Ti", 0.9853, 0.3306, 0.6703], ["O", 0.9495, 0.1871, 0.7003], ["O", 0.695, 0.2487, 0.8529], ["O", 0.9538, 0.4683, 0.6507], ["O", 0.386, 0.7268, 0.8211], ["O", 0.9806, 0.407, 0.804], ["O", 0.3172, 0.1139, 0.7626], ["Ti", 0.9685, 0.8165, 0.6767], ["O", 0.5172, 0.2856, 0.7161], ["Ti", 0.8313, 0.5102, 0.6743], ["O", 0.8348, 0.1601, 0.6516], ["Ti", 0.9597, 0.0321, 0.7315], ["Ti", 0.2962, 0.4903, 0.6833], ["O", 0.2528, 0.9749, 0.9064], ["Ti", 0.0346, 0.3288, 0.9383], ["O", 0.4042, 0.0716, 0.8276], ["Ti", 0.7871, 0.9889, 0.6746], ["O", 0.4692, 0.6659, 0.7028], ["O", 0.9822, 0.6772, 0.6992], ["O", 0.1589, 0.3288, 0.962], ["B", 0.4615, 0.6688, 0.8334], ["N", 0.1488, 0.3356, 0.6538], ["B", 0.7996, 0.6394, 0.8414], ["O", 0.633, 0.9359, 0.7009], ["N", 0.2995, 0.3365, 0.6998], ["O", 0.0503, 0.2305, 0.7521], ["B", 0.4625, 0.7492, 0.9479], ["O", 0.4301, 0.3975, 0.7545], ["O", 0.9199, 0.0302, 0.8604], ["Ti", 0.5946, 0.327, 0.8302], ["B", 0.5926, 0.4617, 0.6654], ["Ti", 0.9989, 0.9256, 0.8666], ["N", 0.6989, 0.5074, 0.8368], ["Ti", 0.0407, 0.8227, 0.7748], ["O", 0.5877, 0.7849, 0.9598], ["Ti", 0.8498, 0.5183, 0.9378], ["O", 0.7967, 0.2582, 0.9084], ["O", 0.9598, 0.8698, 0.9039], ["N", 0.655, 0.8544, 0.6517], ["O", 0.4894, 0.2635, 0.8686], ["O", 0.3459, 0.1543, 0.9601], ["Ti", 0.0754, 0.3034, 0.7912], ["Ti", 0.6208, 0.7897, 0.7313], ["Ti", 0.6826, 0.2711, 0.7286], ["N", 0.6662, 0.3985, 0.652], ["O", 0.6967, 0.9886, 0.8921], ["Ti", 0.1697, 0.1842, 0.674], ["O", 0.9398, 0.2758, 0.8551], ["Ti", 0.0132, 0.8283, 0.9379], ["O", 0.7408, 0.4739, 0.9039], ["O", 0.0119, 0.5048, 0.7461], ["O", 0.1287, 0.0805, 0.7107], ["Ti", 0.3633, 0.028, 0.9405], ["O", 0.0093, 0.1947, 0.9112], ["N", 0.8595, 0.685, 0.6523], ["O", 0.3556, 0.6428, 0.6519], ["O", 0.4906, 0.482, 0.6536], ["O", 0.1442, 0.867, 0.6547], ["N", 0.2948, 0.7867, 0.6924], ["O", 0.3396, 0.0417, 0.7113], ["O", 0.1387, 0.946, 0.8032], ["Ti", 0.3519, 0.9834, 0.7505], ["N", 0.7015, 0.3369, 0.958], ["Ti", 0.3432, 0.6812, 0.7781], ["O", 0.5197, 0.7571, 0.7641], ["Ti", 0.5297, 0.852, 0.885], ["O", 0.4292, 0.9206, 0.8645], ["N", 0.2386, 0.4742, 0.7825], ["Ti", 0.9872, 0.3363, 0.7303], ["O", 0.2724, 0.6792, 0.7436], ["O", 0.8447, 0.18, 0.9601], ["N", 0.7268, 0.4369, 0.7481], ["O", 0.0259, 0.6617, 0.918], ["O", 0.6185, 0.0252, 0.8086], ["Ti", 0.4443, 0.9321, 0.8207], ["Ti", 0.1424, 0.6602, 0.7168], ["O", 0.9645, 0.9186, 0.7575], ["Ti", 0.3137, 0.9433, 0.6766], ["N", 0.8173, 0.2542, 0.7523], ["Ti", 0.6048, 0.4848, 0.7327], ["O", 0.825, 0.3499, 0.699], ["O", 0.7209, 0.3177, 0.8006], ["O", 0.6581, 0.5231, 0.692], ["O", 0.4408, 0.7715, 0.9191], ["N", 0.9013, 0.7684, 0.8444], ["O", 0.8716, 0.1479, 0.799], ["O", 0.0227, 0.9657, 0.9606], ["N", 0.0063, 0.4895, 0.9587], ["O", 0.9327, 0.6406, 0.7849], ["Ti", 0.3362, 0.2216, 0.7267], ["O", 0.463, 0.9647, 0.6534], ["Ti", 0.3709, 0.4153, 0.7933], ["Ti", 0.7152, 0.0796, 0.7708], ["O", 0.5145, 0.019, 0.9614], ["O", 0.1971, 0.8439, 0.958], ["O", 0.1552, 0.8262, 0.7455]]}, "structure_after_r2scan": {"lattice_angstrom": [[9.567, 5.524, 0.0], [-9.567, 5.524, 0.0], [0.0, 0.0, 45.745]], "sites_fractional": [["Ga", 0.9958, 0.5007, 0.6107], ["Ga", 0.1628, 0.8374, 0.6139], ["Ga", 0.9984, 0.0026, 0.6138], ["Ga", 0.167, 0.336, 0.6124], ["Ga", 0.3364, 0.6655, 0.6131], ["Ga", 0.3303, 0.1676, 0.6136], ["Ga", 0.4988, 0.4988, 0.6134], ["Ga", 0.666, 0.8341, 0.6119], ["Ga", 0.4995, 0.9996, 0.6128], ["Ga", 0.6657, 0.3402, 0.6141], ["Ga", 0.8339, 0.6694, 0.6122], ["Ga", 0.8321, 0.1665, 0.6116], ["N", 0.168, 0.6703, 0.6011], ["N", 0.3322, 0.0012, 0.5999], ["N", 0.1646, 0.1677, 0.5992], ["N", 0.3341, 0.4998, 0.5986], ["N", 0.4982, 0.834, 0.5983], ["N", 0.4957, 0.3312, 0.599], ["N", 0.665, 0.6659, 0.5992], ["N", 0.8339, 0.0013, 0.5981], ["N", 0.6651, 0.1703, 0.6004], ["N", 0.8325, 0.503, 0.5975], ["N", 0.0006, 0.8385, 0.5987], ["N", 0.9996, 0.335, 0.5983], ["Ga", 0.1674, 0.6679, 0.5571], ["Ga", 0.3331, 0.0004, 0.557], ["Ga", 0.1663, 0.1665, 0.5567], ["Ga", 0.3338, 0.4998, 0.5563], ["Ga", 0.4998, 0.8335, 0.5562], ["Ga", 0.4993, 0.3329, 0.5567], ["Ga", 0.6664, 0.6663, 0.5566], ["Ga", 0.834, 0.0, 0.5561], ["Ga", 0.6662, 0.1676, 0.557], ["Ga", 0.8326, 0.5003, 0.5559], ["Ga", 0.0001, 0.8343, 0.5565], ["Ga", 0.0002, 0.3333, 0.556], ["N", 0.0, 0.5, 0.5426], ["N", 0.1667, 0.8333, 0.5426], ["N", 0.0, 0.0, 0.5426], ["N", 0.1667, 0.3333, 0.5426], ["N", 0.3333, 0.6667, 0.5426], ["N", 0.3333, 0.1667, 0.5426], ["N", 0.5, 0.5, 0.5426], ["N", 0.6667, 0.8333, 0.5426], ["N", 0.5, 0.0, 0.5426], ["N", 0.6667, 0.3333, 0.5426], ["N", 0.8333, 0.6667, 0.5426], ["N", 0.8333, 0.1667, 0.5426], ["Ga", 0.0, 0.5, 0.4998], ["Ga", 0.1667, 0.8333, 0.4998], ["Ga", 0.0, 0.0, 0.4998], ["Ga", 0.1667, 0.3333, 0.4998], ["Ga", 0.3333, 0.6667, 0.4998], ["Ga", 0.3333, 0.1667, 0.4998], ["Ga", 0.5, 0.5, 0.4998], ["Ga", 0.6667, 0.8333, 0.4998], ["Ga", 0.5, 0.0, 0.4998], ["Ga", 0.6667, 0.3333, 0.4998], ["Ga", 0.8333, 0.6667, 0.4998], ["Ga", 0.8333, 0.1667, 0.4998], ["N", 0.1667, 0.6667, 0.4858], ["N", 0.3333, 1.0, 0.4858], ["N", 0.1667, 0.1667, 0.4858], ["N", 0.3333, 0.5, 0.4858], ["N", 0.5, 0.8333, 0.4858], ["N", 0.5, 0.3333, 0.4858], ["N", 0.6667, 0.6667, 0.4858], ["N", 0.8333, 1.0, 0.4858], ["N", 0.6667, 0.1667, 0.4858], ["N", 0.8333, 0.5, 0.4858], ["N", 0.0, 0.8333, 0.4858], ["N", 1.0, 0.3333, 0.4858], ["Ga", 0.1667, 0.6667, 0.443], ["Ga", 0.3333, 1.0, 0.443], ["Ga", 0.1667, 0.1667, 0.443], ["Ga", 0.3333, 0.5, 0.443], ["Ga", 0.5, 0.8333, 0.443], ["Ga", 0.5, 0.3333, 0.443], ["Ga", 0.6667, 0.6667, 0.443], ["Ga", 0.8333, 1.0, 0.443], ["Ga", 0.6667, 0.1667, 0.443], ["Ga", 0.8333, 0.5, 0.443], ["Ga", 0.0, 0.8333, 0.443], ["Ga", 1.0, 0.3333, 0.443], ["N", 0.0, 0.5, 0.429], ["N", 0.1667, 0.8333, 0.429], ["N", 0.0, 0.0, 0.429], ["N", 0.1667, 0.3333, 0.429], ["N", 0.3333, 0.6667, 0.429], ["N", 0.3333, 0.1667, 0.429], ["N", 0.5, 0.5, 0.429], ["N", 0.6667, 0.8333, 0.429], ["N", 0.5, 0.0, 0.429], ["N", 0.6667, 0.3333, 0.429], ["N", 0.8333, 0.6667, 0.429], ["N", 0.8333, 0.1667, 0.429], ["Ga", 0.0, 0.5, 0.3863], ["Ga", 0.1667, 0.8333, 0.3863], ["Ga", 0.0, 0.0, 0.3863], ["Ga", 0.1667, 0.3333, 0.3863], ["Ga", 0.3333, 0.6667, 0.3863], ["Ga", 0.3333, 0.1667, 0.3863], ["Ga", 0.5, 0.5, 0.3863], ["Ga", 0.6667, 0.8333, 0.3863], ["Ga", 0.5, 0.0, 0.3863], ["Ga", 0.6667, 0.3333, 0.3863], ["Ga", 0.8333, 0.6667, 0.3863], ["Ga", 0.8333, 0.1667, 0.3863], ["N", 0.1667, 0.6667, 0.3723], ["N", 0.3333, 1.0, 0.3723], ["N", 0.1667, 0.1667, 0.3723], ["N", 0.3333, 0.5, 0.3723], ["N", 0.5, 0.8333, 0.3723], ["N", 0.5, 0.3333, 0.3723], ["N", 0.6667, 0.6667, 0.3723], ["N", 0.8333, 1.0, 0.3723], ["N", 0.6667, 0.1667, 0.3723], ["N", 0.8333, 0.5, 0.3723], ["N", 0.0, 0.8333, 0.3723], ["N", 1.0, 0.3333, 0.3723], ["H", 0.3333, 1.0, 0.35], ["H", 0.1667, 0.1667, 0.35], ["H", 0.3333, 0.5, 0.35], ["H", 0.5, 0.8333, 0.35], ["H", 0.6667, 0.6667, 0.35], ["H", 0.6667, 0.1667, 0.35], ["H", 0.8333, 0.5, 0.35], ["H", 0.0, 0.8333, 0.35], ["H", 1.0, 0.3333, 0.35], ["Ga", 0.9986, 0.4958, 0.0003], ["Ga", 0.1704, 0.8344, 0.9993], ["Ga", 0.002, 0.9951, 0.9994], ["Ga", 0.1634, 0.3292, 0.0008], ["Ga", 0.3339, 0.6686, 0.0011], ["Ga", 0.3322, 0.1639, 0.9991], ["Ga", 0.5022, 0.5, 0.0063], ["Ga", 0.659, 0.8281, 0.9985], ["Ga", 0.5022, 0.0017, 0.0018], ["Ga", 0.6724, 0.3348, 0.0001], ["Ga", 0.8387, 0.666, 0.9992], ["Ga", 0.8364, 0.1659, 0.0008], ["N", 0.1672, 0.6661, 0.0139], ["N", 0.3344, 0.0003, 0.0145], ["N", 0.1678, 0.1648, 0.0138], ["N", 0.3338, 0.4996, 0.0136], ["N", 0.4992, 0.8337, 0.0151], ["N", 0.5002, 0.3314, 0.0135], ["N", 0.6697, 0.6674, 0.0136], ["N", 0.8311, 0.9932, 0.0124], ["N", 0.6693, 0.1664, 0.0151], ["N", 0.8353, 0.5002, 0.0152], ["N", 0.0038, 0.8308, 0.0149], ["N", 0.0004, 0.3314, 0.0156], ["Ga", 0.1659, 0.667, 0.0564], ["Ga", 0.3328, 0.9994, 0.0567], ["Ga", 0.1666, 0.1658, 0.0564], ["Ga", 0.3318, 0.4999, 0.0572], ["Ga", 0.5003, 0.834, 0.0571], ["Ga", 0.5, 0.3311, 0.057], ["Ga", 0.6695, 0.6689, 0.0569], ["Ga", 0.8332, 0.9991, 0.0558], ["Ga", 0.6674, 0.1668, 0.057], ["Ga", 0.8341, 0.5005, 0.0568], ["Ga", 0.0009, 0.8329, 0.0566], ["Ga", 0.9995, 0.3333, 0.0572], ["N", 0.0, 0.5, 0.0708], ["N", 0.1667, 0.8333, 0.0708], ["N", 0.0, 0.0, 0.0708], ["N", 0.1667, 0.3333, 0.0708], ["N", 0.3333, 0.6667, 0.0708], ["N", 0.3333, 0.1667, 0.0708], ["N", 0.5, 0.5, 0.0708], ["N", 0.6667, 0.8333, 0.0708], ["N", 0.5, 0.0, 0.0708], ["N", 0.6667, 0.3333, 0.0708], ["N", 0.8333, 0.6667, 0.0708], ["N", 0.8333, 0.1667, 0.0708], ["Ga", 0.0, 0.5, 0.1135], ["Ga", 0.1667, 0.8333, 0.1135], ["Ga", 0.0, 0.0, 0.1135], ["Ga", 0.1667, 0.3333, 0.1135], ["Ga", 0.3333, 0.6667, 0.1135], ["Ga", 0.3333, 0.1667, 0.1135], ["Ga", 0.5, 0.5, 0.1135], ["Ga", 0.6667, 0.8333, 0.1135], ["Ga", 0.5, 0.0, 0.1135], ["Ga", 0.6667, 0.3333, 0.1135], ["Ga", 0.8333, 0.6667, 0.1135], ["Ga", 0.8333, 0.1667, 0.1135], ["N", 0.1667, 0.6667, 0.1275], ["N", 0.3333, 1.0, 0.1275], ["N", 0.1667, 0.1667, 0.1275], ["N", 0.3333, 0.5, 0.1275], ["N", 0.5, 0.8333, 0.1275], ["N", 0.5, 0.3333, 0.1275], ["N", 0.6667, 0.6667, 0.1275], ["N", 0.8333, 1.0, 0.1275], ["N", 0.6667, 0.1667, 0.1275], ["N", 0.8333, 0.5, 0.1275], ["N", 0.0, 0.8333, 0.1275], ["N", 1.0, 0.3333, 0.1275], ["Ga", 0.1667, 0.6667, 0.1703], ["Ga", 0.3333, 1.0, 0.1703], ["Ga", 0.1667, 0.1667, 0.1703], ["Ga", 0.3333, 0.5, 0.1703], ["Ga", 0.5, 0.8333, 0.1703], ["Ga", 0.5, 0.3333, 0.1703], ["Ga", 0.6667, 0.6667, 0.1703], ["Ga", 0.8333, 1.0, 0.1703], ["Ga", 0.6667, 0.1667, 0.1703], ["Ga", 0.8333, 0.5, 0.1703], ["Ga", 0.0, 0.8333, 0.1703], ["Ga", 1.0, 0.3333, 0.1703], ["N", 0.0, 0.5, 0.1843], ["N", 0.1667, 0.8333, 0.1843], ["N", 0.0, 0.0, 0.1843], ["N", 0.1667, 0.3333, 0.1843], ["N", 0.3333, 0.6667, 0.1843], ["N", 0.3333, 0.1667, 0.1843], ["N", 0.5, 0.5, 0.1843], ["N", 0.6667, 0.8333, 0.1843], ["N", 0.5, 0.0, 0.1843], ["N", 0.6667, 0.3333, 0.1843], ["N", 0.8333, 0.6667, 0.1843], ["N", 0.8333, 0.1667, 0.1843], ["Ga", 0.0, 0.5, 0.2271], ["Ga", 0.1667, 0.8333, 0.2271], ["Ga", 0.0, 0.0, 0.2271], ["Ga", 0.1667, 0.3333, 0.2271], ["Ga", 0.3333, 0.6667, 0.2271], ["Ga", 0.3333, 0.1667, 0.2271], ["Ga", 0.5, 0.5, 0.2271], ["Ga", 0.6667, 0.8333, 0.2271], ["Ga", 0.5, 0.0, 0.2271], ["Ga", 0.6667, 0.3333, 0.2271], ["Ga", 0.8333, 0.6667, 0.2271], ["Ga", 0.8333, 0.1667, 0.2271], ["N", 0.1667, 0.6667, 0.2411], ["N", 0.3333, 1.0, 0.2411], ["N", 0.1667, 0.1667, 0.2411], ["N", 0.3333, 0.5, 0.2411], ["N", 0.5, 0.8333, 0.2411], ["N", 0.5, 0.3333, 0.2411], ["N", 0.6667, 0.6667, 0.2411], ["N", 0.8333, 1.0, 0.2411], ["N", 0.6667, 0.1667, 0.2411], ["N", 0.8333, 0.5, 0.2411], ["N", 0.0, 0.8333, 0.2411], ["N", 1.0, 0.3333, 0.2411], ["H", 0.3333, 1.0, 0.2634], ["H", 0.1667, 0.1667, 0.2634], ["H", 0.3333, 0.5, 0.2634], ["H", 0.5, 0.8333, 0.2634], ["H", 0.6667, 0.6667, 0.2634], ["H", 0.6667, 0.1667, 0.2634], ["H", 0.8333, 0.5, 0.2634], ["H", 0.0, 0.8333, 0.2634], ["H", 1.0, 0.3333, 0.2634], ["N", 0.1415, 0.4844, 0.6983], ["Ti", 0.894, 0.467, 0.7763], ["Ti", 0.2924, 0.1223, 0.8179], ["Ti", 0.5006, 0.8121, 0.6762], ["O", 0.2467, 0.0782, 0.8557], ["O", 0.302, 0.1543, 0.6542], ["O", 0.4978, 0.5767, 0.8164], ["O", 0.4621, 0.3088, 0.8103], ["Ti", 0.6806, 0.3139, 0.8904], ["Ti", 0.8698, 0.2787, 0.8263], ["O", 0.5461, 0.7238, 0.8589], ["O", 0.7876, 0.9852, 0.7489], ["O", 0.1415, 0.4818, 0.9148], ["O", 0.7045, 0.6816, 0.7398], ["O", 0.5799, 0.0896, 0.7493], ["Ti", 0.6873, 0.1873, 0.9434], ["N", 0.8566, 0.6635, 0.9587], ["O", 0.8717, 0.9015, 0.7026], ["Ti", 0.1483, 0.6181, 0.9364], ["O", 0.3711, 0.8733, 0.7828], ["Ti", 0.4123, 0.0753, 0.8761], ["N", 0.532, 0.1357, 0.9105], ["Ti", 0.9202, 0.1071, 0.8787], ["O", 0.2186, 0.2501, 0.8059], ["O", 0.3383, 0.6835, 0.9602], ["O", 0.9954, 0.0093, 0.6552], ["Ti", 0.0013, 0.3381, 0.6712], ["O", 0.9711, 0.196, 0.7004], ["O", 0.7416, 0.2806, 0.854], ["O", 0.9638, 0.4718, 0.6509], ["O", 0.4082, 0.7301, 0.8202], ["O", 0.0121, 0.424, 0.8052], ["O", 0.3397, 0.1221, 0.7624], ["Ti", 0.9801, 0.8186, 0.677], ["O", 0.5387, 0.2951, 0.7165], ["Ti", 0.844, 0.5127, 0.6748], ["O", 0.8502, 0.1655, 0.6518], ["Ti", 0.9801, 0.0412, 0.7324], ["Ti", 0.3123, 0.4981, 0.683], ["O", 0.2656, 0.9724, 0.9027], ["Ti", 0.022, 0.3195, 0.9366], ["O", 0.4394, 0.0824, 0.8251], ["Ti", 0.8059, 0.9955, 0.6741], ["O", 0.4878, 0.6752, 0.7027], ["O", 0.9938, 0.6803, 0.6994], ["O", 0.1445, 0.3218, 0.9616], ["B", 0.4857, 0.6746, 0.8325], ["N", 0.1643, 0.3422, 0.6543], ["B", 0.8622, 0.6422, 0.8438], ["O", 0.6517, 0.9445, 0.7008], ["N", 0.3158, 0.3427, 0.6998], ["O", 0.0703, 0.2377, 0.7524], ["B", 0.4716, 0.7529, 0.9471], ["O", 0.4514, 0.4058, 0.7541], ["O", 0.977, 0.0097, 0.8568], ["Ti", 0.6329, 0.3452, 0.8297], ["B", 0.6049, 0.4644, 0.6657], ["Ti", 0.0603, 0.9162, 0.8711], ["N", 0.7432, 0.5263, 0.836], ["Ti", 0.0664, 0.8319, 0.7747], ["O", 0.5905, 0.7801, 0.9609], ["Ti", 0.8473, 0.5133, 0.9377], ["O", 0.8168, 0.2963, 0.9139], ["O", 0.9697, 0.8725, 0.9054], ["N", 0.6695, 0.8597, 0.6521], ["O", 0.5192, 0.2711, 0.8664], ["O", 0.3445, 0.1487, 0.9591], ["Ti", 0.1049, 0.3138, 0.7915], ["Ti", 0.6462, 0.8003, 0.7308], ["Ti", 0.7028, 0.277, 0.7293], ["N", 0.6757, 0.3976, 0.6529], ["O", 0.7279, 0.9966, 0.8861], ["Ti", 0.1837, 0.192, 0.6749], ["O", 0.9695, 0.2557, 0.8545], ["Ti", 0.0105, 0.8227, 0.94], ["O", 0.7359, 0.4823, 0.9047], ["O", 0.0338, 0.515, 0.7463], ["O", 0.1478, 0.0875, 0.711], ["Ti", 0.3671, 0.0276, 0.9388], ["O", 0.0092, 0.1814, 0.9114], ["N", 0.8703, 0.6877, 0.6526], ["O", 0.3697, 0.6506, 0.6522], ["O", 0.504, 0.4875, 0.6539], ["O", 0.1558, 0.8694, 0.6549], ["N", 0.313, 0.7988, 0.693], ["O", 0.3615, 0.0527, 0.711], ["O", 0.1691, 0.9497, 0.8032], ["Ti", 0.3757, 0.9919, 0.7497], ["N", 0.6984, 0.3414, 0.9599], ["Ti", 0.3666, 0.6875, 0.777], ["O", 0.5431, 0.7654, 0.7633], ["Ti", 0.5547, 0.8583, 0.8837], ["O", 0.4552, 0.9276, 0.8634], ["N", 0.2642, 0.4818, 0.7827], ["Ti", 0.0087, 0.3454, 0.731], ["O", 0.2919, 0.679, 0.7426], ["O", 0.8388, 0.1755, 0.9607], ["N", 0.747, 0.4444, 0.7489], ["O", 0.0242, 0.6595, 0.9187], ["O", 0.6382, 0.0142, 0.8079], ["Ti", 0.4646, 0.9334, 0.8193], ["Ti", 0.1615, 0.6697, 0.7175], ["O", 0.9918, 0.9327, 0.7586], ["Ti", 0.329, 0.9527, 0.6761], ["N", 0.8406, 0.2659, 0.7525], ["Ti", 0.6261, 0.4934, 0.7329], ["O", 0.8433, 0.3569, 0.6993], ["O", 0.7463, 0.3184, 0.8004], ["O", 0.6731, 0.5287, 0.692], ["O", 0.4674, 0.7864, 0.9183], ["N", 0.9819, 0.755, 0.8501], ["O", 0.8956, 0.1625, 0.7989], ["O", 0.0198, 0.9627, 0.9615], ["N", 0.0059, 0.4865, 0.9593], ["O", 0.9562, 0.6505, 0.7847], ["Ti", 0.3567, 0.2289, 0.7264], ["O", 0.4782, 0.9741, 0.6534], ["Ti", 0.399, 0.4227, 0.7931], ["Ti", 0.7399, 0.0889, 0.7723], ["O", 0.513, 0.0194, 0.9613], ["O", 0.1962, 0.8449, 0.9578], ["O", 0.1775, 0.8329, 0.7447]]}, "definitions": "The barrier for holes is the channel's valence edge less the insulator's, and that for electrons is the insulator's conduction edge less the channel's. By our own rule, the glass's valence edge passes over one filled level for every 20 anions, which in oxides usually puts it 0.2 to 0.7 eV under the highest, and with nitrogen can put it further. Its conduction edge passes over up to as many empty levels that are spread over fewer than ten atoms.", "run_times": ["r²SCAN and HSE06 on the channel's crystal (4 atoms): 11 s on 16 vCPUs (Intel Xeon).", "melt, quench and vibrations of the glass with PET-MAD, 6 runs (108 atoms): 2,023 to 2,277 s each on 4 vCPUs (AMD EPYC).", "r²SCAN relaxation of the glass in the DFT code, 6 runs (108 atoms): 264 to 528 s each on 16 vCPUs (Intel Xeon).", "levels of the glass in the DFT code, once with HSE06 and twice with dielectric-dependent PBE0, 6 runs (108 atoms): 403 to 720 s each on 16 vCPUs (Intel Xeon).", "melt and quench of the insulator on the channel with PET-MAD, 10 runs (290 atoms): 807 to 1,918 s each on 16 vCPUs (AMD EPYC, Intel Xeon).", "r²SCAN relaxation of the stack in the DFT code, 10 runs (380 atoms): 521 to 1,030 s each on 16 vCPUs (Intel Xeon)."]}